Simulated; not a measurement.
{"formula": "Ca2Sc4Bi3O2", "space_group": "I4/mmm", "property": "magnetic moments under pressure", "method": {"name": "r²SCAN, from cells of slightly less and more volume with the shape and atoms relaxed, at 0 K", "program": "dft", "known_error": "In our tests of r²SCAN on three strongly magnetic metals, the net moment's fall with pressure was within 12% of the measured one in two of them, but three times too small in YFe₂, and in 29 crystals whose d ln m/d ln V was 1 or more, another meta-GGA found no magnetic order in half, and typically differed by a factor of two in the rest."}, "notes": ["The values leave out spin–orbit coupling."], "caution": "Some of these results are doubtful; see the notes after them.", "structure": {"cell": {"a": 4.429, "c": 24.913}, "sites": [["Ca", "4e", 0, 0, 0.308], ["Sc", "8g", 0, 0.5, 0.0827], ["Bi", "2a", 0, 0, 0], ["Bi", "4e", 0, 0, 0.1736], ["O", "4e", 0, 0, 0.4077]], "relaxed_in": "r²SCAN", "starting_structure": "a calculated one from the Alexandria database"}, "values": {"log_moment_slope_with_log_volume": 2.42, "hydrostatic_bulk_modulus_GPa": 67.9}, "ground_state": {"method": "r²SCAN", "program": "dft", "energy_above_hull_meV_per_atom": 59, "magnetic_order": "antiferromagnetic"}, "notes_on_the_results": {"notes": ["With 2% less and more volume (steps of 0.02 in ln V), and the shape and atoms relaxed, in the same magnetic order, the pressure changes by +1.43 and −1.28 GPa, which is a bulk modulus of 67.9 GPa. Each 1% of volume changes a by 0.26% and c by 0.48%.", "The integral of the spin density's size, which is 0.16 μB per atom, changes by −4.76% when squeezed and by +4.91% when stretched, so d ln m/d ln V is 2.42.", "Its elastic constants didn't settle whether the structure is mechanically stable, and these results are for it with its symmetry kept.", "The remaining notes are on the crystal's structure and ground state.", "Only some starts reach its moments, and DFT often gives such a metal moments that the real one lacks, so this one's may not be real."]}, "run_times": {"this_property": ["r²SCAN relaxation in a fixed cell, 5 runs (11 atoms, 400 k-points, spin-polarised): from 42 s (2 steps) to 98 s (5 steps) on 16 vCPUs (Intel Xeon), summing to 6.3 min."]}}